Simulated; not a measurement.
{"formula": "Ti3PdIn2", "space_group": "P4/mmm", "property": "altermagnetism and spin splitting", "method": {"name": "r²SCAN", "program": "dft", "known_error": "Its classing of a given order agreed with a second analysis for all 137 antiferromagnets in our tests, so it is as sure as the calculated order and structure."}, "notes": ["The remaining notes are on the crystal's structure and ground state.", "r²SCAN can give a metal moments that are too large, or that the real one lacks, and can choose the wrong order."], "values": {"is_altermagnet": false, "largest_spin_moment_within_a_sphere_μB": 1.1}, "structure": {"cell": {"a": 2.945, "c": 12.474}, "sites": [["Ti", "1a", 0, 0, 0], ["Ti", "2g", 0, 0, 0.3539], ["Pd", "1d", 0.5, 0.5, 0.5], ["In", "2h", 0.5, 0.5, 0.1764]], "relaxed_in": "r²SCAN", "starting_structure": "a calculated one from the Alexandria database"}, "ground_state": {"method": "r²SCAN", "program": "dft", "energy_above_hull_meV_per_atom": 19, "magnetic_order": "antiferromagnetic"}, "notes_on_the_results": {"notes": ["In the calculated order, spins are parallel out to 2.95 Å, and opposed in all of the Ti2–Ti2 pairs at 3.65 Å and in none of the Ti1–Ti1 pairs at 4.17 Å. An element's sites are numbered as they come in the structure. The real crystal's pattern can be another.", "It isn't an altermagnet, since a translation takes one spin's atoms to the other's, which makes the two spins' bands the same at every k-point. None of the orders that were searched is one."]}}